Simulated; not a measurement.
{"formula": "CuMnO3F", "space_group": "Imma", "property": "phonon spectrum", "method": {"name": "harmonic phonons by finite displacements in r²SCAN+U", "program": "Our DFT code for the forces and phonopy 4.13 for the interpolation, with our own scripts for the force constants and sums", "known_error": "In our tests of r²SCAN, 11 of 136 crystals with a measured structure had an imaginary mode, and in 7 crystals whose lowest mode was at 20i to 73i cm⁻¹, VASP's lay within 9 cm⁻¹ of it."}, "notes": ["The force constants are from frozen waves at 6 distinct wavevectors, on a superlattice that is at least 10 Å across. The softest waves were calculated again with more k-points.", "Its magnetic state has less symmetry than its space group, as has any distortion that comes with it, which can split modes, and where it makes two kinds of one named point, the softer is listed.", "The electrons are smeared by 0.15 eV, which weakens any anomaly that comes from the Fermi surface.", "The zone's boundary is listed only where a wave doubles the cell.", "r²SCAN can invent an imaginary mode in a magnetic metal: in our test it gave a stable ferromagnet (hcp Co) a large one, in two programs.", "The k-points can move a metal's low modes far: in our tests a denser mesh raised one by half in one metal, and made a large imaginary one real in another.", "The dispersion's lines are in the reciprocal axes of the conventional cell, and run from Γ up to the wave that doubles the primitive cell. A point with * is interpolated, which is least sure for the lowest branches, and can make a real mode imaginary. The moments make some equivalent directions unlike. Each line is only one of those, and its indices don't say which.", "A negative frequency is an imaginary one.", "Wavevectors q are in the reciprocal axes of the conventional cell.", "The remaining notes are on the crystal's structure and ground state.", "r²SCAN binds monovalent Cu in oxides too weakly against divalent Cu and the metal, by about 0.1 eV for each Cu atom in our test against measurement. So it makes Cu₂O unstable against CuO and Cu, though the real one is stable.", "r²SCAN+U can choose the wrong magnetic order, or give one to a crystal that really has none."], "caution": "Some of these results are doubtful; see the notes after them.", "values": {"has_imaginary_modes": true, "most_imaginary_frequency_cm-1": -49, "most_imaginary_at": "Γ", "highest_frequency_cm-1": 746, "optical_frequencies_at_gamma_cm-1": [-49, 115, 165, 204, 211, 250, 255, 258, 260, 262, 267, 270, 280, 325, 350, 366, 391, 397, 402, 484, 505, 523, 533, 534, 554, 555, 581, 623, 626, 641, 649, 683, 716], "frequencies_at_zone_boundary_cm-1": {"q = (0, 1/2, 1/2)": [104, 128, 144, 158, 184, 191, 204, 210, 213, 241, 243, 246, 248, 283, 287, 304, 336, 338, 354, 367, 367, 426, 494, 513, 521, 523, 551, 559, 563, 603, 609, 621, 624, 671, 697, 746], "q = (1/2, 0, 1/2)": [108, 130, 139, 149, 176, 197, 203, 210, 216, 227, 248, 250, 275, 302, 314, 314, 322, 326, 360, 361, 368, 391, 509, 513, 520, 522, 565, 571, 584, 590, 622, 632, 632, 632, 691, 695], "q = (0, 0, 1)": [121, 136, 146, 146, 166, 177, 198, 240, 243, 247, 247, 262, 262, 281, 294, 297, 299, 325, 368, 384, 386, 400, 484, 501, 513, 533, 534, 555, 578, 584, 614, 620, 646, 652, 679, 703], "q = (1/2, 1/2, 0)": [138, 138, 142, 143, 165, 166, 196, 198, 231, 232, 274, 274, 288, 288, 309, 309, 310, 310, 349, 349, 377, 378, 500, 501, 544, 545, 559, 560, 571, 572, 617, 617, 636, 637, 721, 721]}, "dispersion_cm-1": {"(ζ, 0, 0)": {"ζ = 0": [-49, 0, 0, 0, 115, 165, 204, 211, 250, 255, 258, 260, 262, 267, 270, 280, 325, 350, 366, 391, 397, 402, 484, 505, 523, 533, 534, 554, 555, 581, 623, 626, 641, 649, 683, 716], "ζ = 1/2*": [114, 121, 126, 170, 182, 191, 192, 209, 214, 221, 224, 250, 277, 287, 294, 326, 343, 345, 354, 356, 364, 389, 498, 499, 515, 521, 564, 565, 577, 582, 626, 627, 633, 637, 691, 695], "ζ = 1": [121, 136, 146, 146, 166, 177, 198, 240, 243, 247, 247, 262, 262, 281, 294, 297, 299, 325, 368, 384, 386, 400, 484, 501, 513, 533, 534, 555, 578, 584, 614, 620, 646, 652, 679, 703]}, "(0, ζ, 0)": {"ζ = 0": [-49, 0, 0, 0, 115, 165, 204, 211, 250, 255, 258, 260, 262, 267, 270, 280, 325, 350, 366, 391, 397, 402, 484, 505, 523, 533, 534, 554, 555, 581, 623, 626, 641, 649, 683, 716], "ζ = 1/2*": [82, 102, 105, 156, 196, 198, 198, 220, 235, 236, 237, 263, 265, 282, 292, 304, 310, 319, 322, 382, 384, 416, 488, 504, 516, 524, 546, 563, 566, 571, 612, 619, 645, 663, 697, 746], "ζ = 1": [121, 136, 146, 146, 166, 177, 198, 240, 243, 247, 247, 262, 262, 281, 294, 297, 299, 325, 368, 384, 386, 400, 484, 501, 513, 533, 534, 555, 578, 584, 614, 620, 646, 652, 679, 703]}, "(0, 0, ζ)": {"ζ = 0": [-49, 0, 0, 0, 115, 165, 204, 211, 250, 255, 258, 260, 262, 267, 270, 280, 325, 350, 366, 391, 397, 402, 484, 505, 523, 533, 534, 554, 555, 581, 623, 626, 641, 649, 683, 716], "ζ = 1/2*": [74, 97, 102, 163, 174, 178, 182, 219, 223, 241, 242, 255, 257, 269, 277, 320, 338, 352, 361, 369, 392, 414, 496, 510, 529, 530, 535, 555, 561, 616, 621, 624, 627, 646, 680, 713], "ζ = 1": [121, 136, 146, 146, 166, 177, 198, 240, 243, 247, 247, 262, 262, 281, 294, 297, 299, 325, 368, 384, 386, 400, 484, 501, 513, 533, 534, 555, 578, 584, 614, 620, 646, 652, 679, 703]}}, "density_of_states": {"bin_width_cm-1": 40, "percent_of_modes": [0, 1, 3, 6, 9, 9, 8, 9, 7, 8, 1, 0, 6, 9, 6, 8, 3, 4, 1], "percent_imaginary": 0.1}, "mean_frequency_cm-1": null, "zero_point_energy_meV_per_atom": null, "vibrational_entropy_J_per_K_mol_atoms": null, "isochoric_heat_capacity_J_per_K_mol_atoms": null}, "structure": {"cell": {"a": 5.889, "b": 6.035, "c": 6.447}, "sites": [["Cu", "4c", 0.25, 0.25, 0.25], ["Mn", "4e", 0, 0.25, 0.7242], ["O", "4e", 0, 0.25, 0.4268], ["O", "8g", 0.25, 0.5549, 0.25], ["F", "4e", 0, 0.25, 0.01]], "relaxed_in": "r²SCAN+U (U = 1.7 eV on Mn)", "starting_structure": "a calculated one, made by putting other elements into a structure from the Materials Project or the Crystallography Open Database and relaxing it with the learned potential PET-OMat"}, "ground_state": {"method": "r²SCAN+U", "program": "our DFT code", "energy_above_hull_meV_per_atom": 93, "magnetic_order": "antiferromagnetic", "kind_of_order_is_decided_in_this_method": false}, "notes_on_the_results": {"notes": ["There are imaginary modes at 1 of the 6 wavevectors that were calculated. The lowest calculated mode is 49i cm⁻¹ at Γ. It has 53% of its kinetic energy on O and 46% on F. F moves furthest. So the crystal, as calculated, would distort at 0 K, unless zero-point motion prevents it. Heat can make such a structure stable, which harmonic phonons can't show.", "The sums over the modes don't count as values, since they need every mode to be real. With every imaginary mode taken as a real one of the same size, the sums over the zone give a mean frequency of 384 cm⁻¹, a zero-point energy of 71.3 meV per atom, and at 298 K an entropy of 16.7 and a heat capacity of 18.5 J/(K·mol of atoms). The lowest gap in the spectrum runs from 426 to 484 cm⁻¹.", "It's calculated as a metal, without LO–TO splitting, so if the real crystal has a gap, the top of each band of modes may be too low.", "The forces are those of its calculated antiferromagnetic order at 0 K.", "The remaining notes are on the crystal's structure and ground state.", "The magnetic order is undecided, since the lowest states are too close to rank with confidence.", "The crystal comes out as a metal with its U, which suits insulators: a U favours moments, and an order of charges or orbitals that would open a gap can be missed."]}, "run_times": {"this_property": ["Our DFT code, r²SCAN+U single point, 122 runs (spin-polarised): from 35 s (24 atoms, 256 k-points) to 9.7 min (24 atoms, 700 k-points) on 16 vCPUs (AMD EPYC), summing to 5.6 h.", "phonopy, phonon spectrum and thermal properties from given force constants (12 atoms): 2 s on 4 vCPUs (Intel Xeon).", "phonopy, phonon density of states from given force constants (12 atoms): 2 s on 4 vCPUs (Intel Xeon).", "phonopy, phonon dispersion from given force constants (12 atoms): 1 s on 4 vCPUs (Intel Xeon).", "Together these used 89 vCPU-hours."]}}